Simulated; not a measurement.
{"formula": "Ca2Al", "space_group": "I4/mmm", "property": "electric field gradients and quadrupole couplings", "method": {"name": "r²SCAN", "program": "dft", "known_error": "In our tests on 74 crystals, 83 quadrupole couplings of various elements lay typically 10% from the measured ones, and within 25% four times in five, though small ones can be far off."}, "notes": ["The gradients are for atoms at rest. Vzz is the tensor's principal value of largest size. A coupling is the size of eQVzz/h, for the isotope's tabulated quadrupole moment Q (Stone, IAEA, INDC(NDS)-0833, 2021)."], "caution": "Some of these results are doubtful; see the notes after them.", "values": {"sites": {"Ca": {"Vzz_1e21_V_per_m2": -0.1, "asymmetry": 0.0, "isotope": "43Ca", "quadrupole_coupling_size_MHz": 0.096, "highest_NQR_line_MHz": 0.02}, "Al": {"Vzz_1e21_V_per_m2": -0.82, "asymmetry": 0.0, "Vzz_axis": "along c", "isotope": "27Al", "quadrupole_coupling_size_MHz": 2.91, "highest_NQR_line_MHz": 0.873}}}, "structure": {"cell": {"a": 3.72, "c": 13.533}, "sites": [["Ca", "4e", 0, 0, 0.3632], ["Al", "2a", 0, 0, 0]], "relaxed_in": "r²SCAN", "starting_structure": "a calculated one from the Alexandria database"}, "ground_state": {"method": "r²SCAN", "program": "dft", "energy_above_hull_meV_per_atom": 55, "magnetic_order": "none"}, "notes_on_the_results": {"notes": ["By Löwdin's projections, Al's p orbital along the axis of Vzz holds 0.99 electrons, and the two across it 0.79 each on average. These counts move charge from anions to cations, so they compare only between sites with like neighbours, and to about 0.03 electron. In our tests such counts followed large changes of a gradient, but not always those of about 10%.", "At Ca, a coarser mesh of k-points may change the gradient by up to a quarter, or by 0.04 × 10²¹ V/m² where it is small.", "The remaining notes are on the crystal's structure and ground state.", "Another structure of this formula, one built by analogy with a form of Ca₂In, in space group Pnma, lies 19 meV per atom below the crystal."]}, "run_times": {"this_property": ["r²SCAN single point with electric field gradients (3 atoms, 10,800 k-points): 13 s on 16 vCPUs (AMD EPYC).", "r²SCAN single point with electric field gradients (3 atoms, 4,096 k-points): 12 s on 4 vCPUs (AMD EPYC).", "r²SCAN single point (3 atoms, 2,352 k-points): 10 s on 4 vCPUs (AMD EPYC).", "Together these used 4.9 vCPU-minutes."]}}